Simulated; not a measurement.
{"formula": "Y2NiSe", "space_group": "Cmcm", "property": "relaxed structure and formation energy", "method": {"name": "r²SCAN", "program": "dft", "known_error": "On compounds other than oxides and halides in our tests, it missed measured formation enthalpies by 0.06 eV per atom and volumes by 1.6% on average. Its competing phases and elements may have used any of our builds. Put on one zero, their energies agreed within 0.13 meV per atom in nine of ten, but about one magnetic run in fifty ended in another state."}, "notes": ["A learned potential took the relaxation's first steps, and DFT finished it. No distortion of lower symmetry was looked for, except any that an order of spins or orbitals brings, so the crystal may be unstable against one.", "The hull is built from a list of measured and predicted phases of these elements, in the same method. Most of those were relaxed by a learned potential and then loosely by DFT, which in a few left the potential's cell as it was.", "In our tests the cohesive energies of 22 transition metals missed by 0.4 eV per atom on average, and a compound carries its elements' errors in proportion.", "The states at the Fermi level are averaged over about 0.1 eV.", "A label such as Y1 counts that element's sites, in the structure's order.", "The formation energy is relative to hcp Y (ferromagnetic in r²SCAN, unlike the real metal; the moments lower that metal by about 40 meV per Y atom), ferromagnetic fcc Ni and trigonal Se.", "Our list of phases has no other structure of this formula, so none was compared."], "structure": {"cell": {"a": 3.909, "b": 22.059, "c": 4.128}, "sites": [["Y", "4c", 0, 0.0615, 0.25], ["Y", "4c", 0, 0.3264, 0.25], ["Ni", "4c", 0, 0.4654, 0.25], ["Se", "4c", 0, 0.1931, 0.25]], "relaxed_in": "r²SCAN", "before_relaxation": {"source": "a calculated one from the Alexandria database", "space_group": "Cmcm", "cell": {"a": 3.927, "b": 22.19, "c": 4.132}, "sites": [["Y", "4c", 0, 0.0623, 0.25], ["Y", "4c", 0, 0.3255, 0.25], ["Ni", "4c", 0, 0.466, 0.25], ["Se", "4c", 0, 0.1933, 0.25]]}}, "values": {"formation_energy_eV_per_atom": -1.183, "energy_above_hull_meV_per_atom": 46, "cohesive_energy_eV_per_atom": 5.04, "band_gap_eV": 0.0, "states_at_fermi_level_per_eV_per_atom": 0.76, "unenhanced_sommerfeld_coefficient_mJ_per_K2_per_mol_of_atoms": 1.78, "density_g_per_cm3": 5.89, "volume_Å3_per_atom": 22.25, "magnetic_order": "none", "dimensions_of_bonding": 3, "is_polar": false, "nearest_neighbours_Å": {"Ni–Ni": 2.57, "Y–Ni": 2.88, "Y–Se": 2.88}, "neighbours": {"Y1": "6 Ni (2 at 2.88 and 4 at 2.90 Å), 1 Se at 2.90 Å and 2 Y at 3.41 Å", "Y2": "5 Se (4 at 2.88 and 1 at 2.94 Å) and 1 Ni at 3.06 Å", "Ni": "2 Ni at 2.57 Å (107° apart) and 7 Y (2 at 2.88, 4 at 2.90 and 1 at 3.06 Å)", "Se": "6 Y (4 at 2.88, 1 at 2.90 and 1 at 2.94 Å) [SeY₆ octahedron, angles 81 to 99°]"}, "lowest_mixture_of_other_formulas": [{"formula": "Y6NiSe5", "space_group": "C2/m", "share_of_atoms": 0.6, "formation_energy_eV_per_atom": -1.799, "structure_is_from": "Alexandria"}, {"formula": "YNi", "space_group": "Pnma", "share_of_atoms": 0.4, "formation_energy_eV_per_atom": -0.374, "structure_is_from": "the Materials Project"}], "energy_above_that_mixture_meV_per_atom": 46}, "notes_on_the_results": {"notes": ["Through its 1 Se, Y1 shares corners with 5 Y (Y–Se–Y 81 to 180°). Through its 5 Se, Y2 shares edges with 8 Y, and corners with 9 Y (Y–Se–Y 81 to 180°). That count leaves out Ni.", "No lower state came from starting with parallel or opposed spins."]}, "run_times": {"relaxation_and_ground_state": ["The learned potential PET-OMat, first guess at the structure, which DFT may not use (8 atoms): 9 s on 4 vCPUs (AMD EPYC).", "r²SCAN single point, 11 runs (8 atoms): from 12 s (200 k-points, light settings) to 45 s (243 k-points, spin-polarised, light settings) on 4 vCPUs (AMD EPYC), summing to 4.7 min.", "r²SCAN single point, 3 runs (16 atoms, spin-polarised, light settings): from 21 s to 34 s (both of those: 100 k-points) on 16 vCPUs (AMD EPYC), summing to 87 s.", "r²SCAN relaxation (8 atoms, 240 k-points, 7 steps): 13 s on 16 vCPUs (AMD EPYC).", "r²SCAN single point with band energies (8 atoms, 240 k-points, bands at 254 k-points): 12 s on 16 vCPUs (AMD EPYC).", "Together these used 49 vCPU-minutes."]}}